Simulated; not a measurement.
{"step": "PF2* → PF* + F*", "face": "δ-Ni₂Si(100)", "about": "Part of a network of reactions for the thermal atomic layer deposition of Ni2Si on itself. The slab was cut from the crystal at rev-vdW-DF2's lattice (a = 5.016, b = 3.715, c = 7.040 Å), and is 6.9 Å thick, with its lowest 44% of atoms held and Ni outermost. In rev-vdW-DF2 it had the lowest surface energy, by only 1 to 3%, of 57 endings of 9 low-index faces that aren't polar, each in its smallest cell, at chemical potentials midway between those of the film's equilibria with its two neighbouring solids. In rev-vdW-DF2's tests of this slab with Cl, CO and an adatom, a finer k-mesh than the energies' moved an energy of adsorption by up to 0.007 eV (0.5%), a wider cell (where the site was the same) by 0.009 eV (0.7%), and more held layers by 0.07 eV (5.0%), where the percentages are of those energies' mean size. The film is taken to be this form of the crystal, though it may grow in another, or be amorphous.", "method": "Plane-wave PAW DFT in our DFT code. rev-vdW-DF2 made the structures and vibrations, from starts that learned potentials proposed, and r²SCAN+rVV10, optB88-vdW and RPBE are single points on those structures. optB88-vdW is close kin to rev-vdW-DF2, so their agreement shows little, and RPBE has no dispersion, so it binds large fragments too weakly. A star marks what is adsorbed. Each fragment is alone in its cell on a clean face, where a film that grows is crowded and rough. Energies are electronic, with no zero-point energy unless they say so. The slab is Ni48Si24, with its lowest 32 atoms held, in a cell of 1.05 nm² by 22.5 Å, with a dipole correction. Its k-mesh is 2×2 shifted for structures and 3×3 for energies, which are extrapolated from a Gaussian smearing of 0.2 eV. Each energy had a search for lower electronic states. rev-vdW-DF2's also tested for a magnet, and the other methods have spin only where it found one. Wavenumbers are with the slab held still, so by the reduced mass the stretch of a bond to one of its atoms is too low, by up to about half where that atom is much the lighter. Reactants and products are each at their lowest found, and apart, from runs that aren't among those timed here. Atoms count as bonded within 1.22 times the sum of their covalent radii plus 0.1 Å, and hollows of different stacking aren't told apart.", "search": "The learned potential PET-MAD began 18 scans and 40 guesses with the bonds half made, and refined the lowest, which it also tried at 24 other places. Another learned potential climbed from 32 copies of the lowest tops. DFT tried 2 of the lowest paths, and a lower one may exist. Moves between sites and conformers are taken to be faster than the step. One calculator jumped between all these structures, which is the likely cause of any warning on its trajectory's energy.", "known_errors": ["Against 15 barriers of small molecules on Ru, Rh, Ir and NiAl, derived from measurements (three are those of functionals that match molecular beams, one of them RPBE), the mean absolute error was 0.41 eV (46% of the mean size) in rev-vdW-DF2, 0.50 (55%) in r²SCAN+rVV10, 0.35 (39%) in optB88-vdW and 0.16 (18%) in RPBE. On average rev-vdW-DF2 put the 7 from the gas 0.56 eV (77%) too low, the 5 splittings on the surface 0.29 eV (31%) too low and the 3 recombinations 0.28 eV (22%) too high. In rev-vdW-DF2, 29 differences between them of over 0.2 eV (0.87 on average) were 58% off, and 86% had the right sign. So rev-vdW-DF2 missed our pass mark (0.2 eV and 25%, with differences under 50% off and 85% right in sign). RPBE met it. Trends between faces are barely tested. No measured case had a halogen, a precursor or a large ligand, or was on Mo or a silicide.", "A random 162 steps were searched again on PET-MAD alone, about three times as hard and from another seed. In rev-vdW-DF2 its top was over 0.1 eV lower (about 14% of a typical barrier) in 24, and that much higher in 11. Only 10 of the lower ones were converged saddles that lead to the products, and those were at most 0.5 eV lower.", "As a test of the program alone, VASP made r²SCAN+rVV10 single points on the same structures for 1099 steps of smaller fragments without spin. Its barriers differed from our DFT code's by a mean 0.004 eV (0.6% of their mean size), and by at most 0.03."], "outcome": "The top is a saddle that was converged on DFT's forces, with a negative curvature along its mode. DFT relaxations from its two sides gave the structures before and after it. Those could stop at 0.05 eV/Å, so either may be a shelf and no true minimum.", "top_above_the_reactants_eV": {"rev-vdW-DF2": 0.91, "r²SCAN+rVV10": 1.06, "optB88-vdW": 0.93, "RPBE": 1.04, "range": "0.15 eV, 15% of their mean size (0.15 eV without RPBE)"}, "reaction_energy_eV": {"rev-vdW-DF2": -0.17, "r²SCAN+rVV10": -0.14, "optB88-vdW": -0.18, "RPBE": -0.09, "range": "0.09 eV, 62% of their mean size (0.04 eV without RPBE)", "signs": "agree"}, "rates": {"about": "By transition-state theory, at kT/h over the highest in free energy of the top and the two sides, with no tunnelling, diffusion or count of equivalent paths. Where two fragments meet, a constant is per site, and is to be multiplied by both coverages. The adsorbate's atoms vibrate harmonically on a rigid slab, with imaginary modes and those under 50 cm⁻¹ raised to that, which understates the entropy of what is loosely bound.", "°C": [200, 300, 400], "forward": {"rev-vdW-DF2_zero_point_change_to_the_top_eV": -0.03, "rev-vdW-DF2_prefactor_over_the_top_at_300_°C_per_s": "3.4e+12", "log10_rate_constant_per_s": {"rev-vdW-DF2": [3.1, 4.8, 6.0], "r²SCAN+rVV10": [1.6, 3.5, 4.9], "optB88-vdW": [2.9, 4.6, 5.8], "RPBE": [1.8, 3.7, 5.0], "range": [1.5, 1.3, 1.1], "range_without_RPBE": [1.5, 1.3, 1.1]}}, "backward": {"rev-vdW-DF2_zero_point_change_to_the_top_eV": -0.01, "rev-vdW-DF2_prefactor_over_the_top_at_300_°C_per_s": "1.7e+12", "log10_rate_constant_per_s": {"rev-vdW-DF2": [0.7, 2.7, 4.1], "r²SCAN+rVV10": [-0.5, 1.7, 3.3], "optB88-vdW": [0.4, 2.4, 3.9], "RPBE": [0.3, 2.3, 3.8], "range": [1.2, 1.0, 0.8], "range_without_RPBE": [1.2, 1.0, 0.8]}}}, "in_rev-vdW-DF2": {"apart": {"PF2*": "P to 2 Ni and 1 Si", "F*": "F to 1 Si", "PF*": "P to 3 Ni and 1 Si"}, "along_the_path": {"before": {"eV_against_the_top_on_the_structures_mesh": -0.91, "parting_P2–F3_Å": 1.61, "bonded": "P to 2 Ni and 1 Si"}, "top": {"eV_against_the_top_on_the_structures_mesh": 0.0, "parting_P2–F3_Å": 1.98, "bonded": "P to 3 Ni and 1 Si; F to 1 Si"}, "after": {"eV_against_the_top_on_the_structures_mesh": -1.04, "parting_P2–F3_Å": 3.35, "bonded": "P to 3 Ni and 1 Si; F to 1 Si"}}, "at_the_top": {"bonds_to_the_slab_Å": {"P2–Ni(s)": [2.13, 2.16, 2.78], "P2–Si(s)": [2.77], "F3–Si(s)": [2.0]}, "own_bonds_Å": {"F1–P2": 1.6, "P2–F3": 1.98}, "bader_charge_e": -0.53, "bader_charges_e": {"F1": -0.78, "P2": 1.02, "F3": -0.77}, "work_function_eV": {"clean": 4.95, "with_it": 5.37}, "d_band_centre_of_the_bonded_atoms_when_clean_eV": -1.52, "largest_move_of_a_slab_atom_Å": 0.31, "wavenumbers_cm-1": "239i 93 119 168 184 256 340 373 771", "structure_Å": "F1 0.00 0.00 2.83; P2 -0.01 0.00 1.22; F3 -0.85 -1.79 1.26; Ni(s) -0.46 -0.32 -1.50; Si(s) 1.12 1.34 -0.91; Ni(s) -1.11 1.48 0.09; Ni(s) 1.52 -0.79 -0.02; Si(s) -0.13 -2.41 -0.49"}}, "run_times": ["a search for a fragment's poses with the learned potential PET-MAD (75 atoms): 879 s on 16 vCPUs (Intel Xeon).", "a search for a step's saddles with the learned potential PET-MAD (75 atoms): 1,576 s on 16 vCPUs (Intel Xeon).", "rev-vdW-DF2 search for a saddle and its ends in our DFT code, with the learned potential PET-MAD choosing the steps (75 atoms): 593 s on 16 vCPUs (AMD EPYC).", "rev-vdW-DF2 relaxation of a slab in our DFT code (72 atoms): 23 s on 16 vCPUs (AMD EPYC).", "rev-vdW-DF2 single point on a slab in our DFT code, with a search for lower electronic states, 3 runs (72 to 75 atoms): 21 to 237 s each on 16 vCPUs (AMD EPYC).", "r²SCAN+rVV10 single point on a slab in our DFT code, with a search for lower electronic states, 2 runs (72 to 75 atoms): 89 to 299 s each on 16 vCPUs (AMD EPYC, Intel Xeon).", "optB88-vdW single point on a slab in our DFT code, with a search for lower electronic states, 2 runs (72 to 75 atoms): 32 to 37 s each on 16 vCPUs (AMD EPYC).", "RPBE single point on a slab in our DFT code, with a search for lower electronic states, 2 runs (72 to 75 atoms): 26 s each on 16 vCPUs (AMD EPYC).", "searches for saddles and their ends with a learned potential, and not DFT (75 atoms): 30 s on one shared H100.", "rev-vdW-DF2 force constants of an adsorbate by finite differences in our DFT code (75 atoms): 376 s on 16 vCPUs (AMD EPYC)."]}